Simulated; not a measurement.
{"formula": "YCuAs2", "space_group": "P4/nmm", "property": "Seebeck coefficient against doping and temperature", "of": {"carriers": "holes"}, "method": {"name": "Boltzmann equation at a constant relaxation time, on r²SCAN's bands with spin–orbit coupling", "program": "The DFT code and BoltzTraP2 26.3.1", "known_error": "In our tests on six undoped semimetals at 300 K, it had the wrong sign in four, and missed the measured coefficients by 9 to 177 μV/K. In later tests with the DFT code on ScAs and WSi₂, whose bands overlap by over 1 eV, it had the right signs, and missed their small coefficients by up to 7 μV/K. Our only test on a doped crystal whose bands overlap by over 0.1 eV in r²SCAN was Cu₃SbSe₄, which is really a semiconductor, and there it missed measured coefficients by up to 340 μV/K."}, "notes": ["Each mass is that of one parabolic band with as many holes and the same conductivity or Seebeck coefficient. Those are of the holes alone, and count the undoped crystal's own among them.", "While one sign of carrier conducts, the coefficient depends on how the relaxation time changes with energy, and not on its length. The second set of values has scattering in proportion to the density of states, which in doped crystals missed measurements by more, nearly always falling short, and sometimes had the wrong sign. Among undoped semimetals it had the measured sign in CoSi, NbP, NbAs, TaAs and ScAs, but on r²SCAN's bands not in Fe₂VAl.", "Doping only moves the Fermi level in the static crystal's bands, which is crude at 10²¹ per cm³. Phonon drag and polarons are left out, and whether the crystal can be so doped or so heated isn't calculated."], "caution": "Some of these results are doubtful; see the notes after them.", "structure": {"origin_choice": 2, "cell": {"a": 3.884, "c": 9.925}, "sites": [["Y", "2c", 0.25, 0.25, 0.2643], ["Cu", "2a", 0.75, 0.25, 0], ["As", "2b", 0.75, 0.25, 0.5], ["As", "2c", 0.25, 0.25, 0.8429]], "relaxed_in": "r²SCAN", "starting_structure": "a measured one from the Crystallography Open Database"}, "values": {"seebeck_coefficient_microvolt_per_K": null}, "ground_state": {"method": "r²SCAN", "program": "dft", "energy_above_hull_meV_per_atom": 0, "magnetic_order": "none"}, "notes_on_the_results": {"notes": ["The interpolation misses further points by about 29 meV, which is more than our check allows. So the figures are only a guide, and aren't counted as this crystal's values.", "The undoped crystal's own electrons and holes change the coefficient by 10 μV/K or more up to 10²¹ per cm³ at 300 K, up to 10²¹ at 600 K and up to 10²¹ at 900 K, and the second set's often at heavier doping and lower temperature too. Those values, of which some even have their sign reversed, hang on the overlap, and on giving electrons and holes the same relaxation time. r²SCAN can close a real gap.", "The bands have an overlap of 1.10 eV, against an overlap of 1.00 eV without spin–orbit coupling. A narrow gap or an overlap can change much with the method, and these results with it.", "Within 0.3 eV of their top, the valence bands have maxima at a point near k = (0, 0, 0.28) (2 valleys), at Γ (one valley, 0.01 eV lower), at a point near k = (0, 0, 0.17) (2 valleys, 0.07 eV lower) and at Z (one valley, 0.10 eV lower). Here k is in the reciprocal axes of the conventional cell. Valleys with a barrier of under 15 meV between them count as one.", "BoltzTraP2 interpolated the bands from 683 k-points that symmetry leaves distinct, and misses further points in and around the overlap by about 29 meV.", "If the real crystal has a gap, even HSE06 may leave it too narrow or closed, since the structure was relaxed without one, which can move the bonds that set it.", "The undoped values hang on the overlap, and the coefficient above all on the assumption that electrons and holes have the same relaxation time.", "The values without an axis are for grains of all orientations side by side. It can conduct under 5% as well along c as it does at best, so the coefficient there is of little use, and a few carriers of the other sign can set it.", "No doping that was calculated gives the coefficient the carriers' own sign, so they have no power factor."]}, "run_times": {"this_property": ["r²SCAN+SOC single point with band energies, 4 runs (8 atoms, 384 k-points): from 19 s (bands at 40 k-points) to 48 s (bands at 255 k-points) on 16 vCPUs (AMD EPYC), summing to 2.4 min.", "BoltzTraP2, band interpolation and Boltzmann transport (8 atoms, 10 bands, 683 irreducible k-points): 21 s on 4 vCPUs (AMD EPYC).", "BoltzTraP2, band interpolation and search for valleys (8 atoms, 10 bands, 683 irreducible k-points): 17 s on 4 vCPUs (AMD EPYC).", "Together these used 41 vCPU-minutes."]}}